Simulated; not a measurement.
{"formula": "CeMnI6", "space_group": "P-31m", "property": "electric field gradients and quadrupole couplings", "method": {"name": "r²SCAN+U+rVV10 (U = 1.7 eV on Mn)", "program": "dft", "known_error": "In our tests on 74 crystals, none a known magnet or with a U, 83 quadrupole couplings lay typically 10% from the measured ones, but small ones can be far off, and in four salts with nearly degenerate d orbitals Fe's Mössbauer splittings were mostly 1.6 to 3 times too large."}, "notes": ["The gradients are for atoms at rest. Vzz is the tensor's principal value of largest size. A coupling is the size of eQVzz/h, for the isotope's tabulated quadrupole moment Q (Stone, IAEA, INDC(NDS)-0833, 2021).", "Spin–orbit coupling is left out, which can move the gradients at and beside Ce and I. In our tests it moved some heavy elements' by next to nothing, and Bi's in Bi₂Se₃ by over half.", "The gradients are those of the magnetic state, whose order, uneven filling of the orbitals or slight distortion can give a site a gradient or an asymmetry that the structure's symmetry forbids. Where it makes a site's atoms differ, the largest is given. An NQR line leaves out the hyperfine field of that order, which would split it.", "The remaining notes are on the crystal's structure and ground state.", "r²SCAN leaves the 4f electron of trivalent Ce at the Fermi level, which can make an insulator a metal. A partly filled 4f shell has several states in r²SCAN, and a calculation can end in one that is up to 0.1 eV per atom above the lowest.", "In our tests on five chlorides and bromides, the gap in r²SCAN with a U was up to 1.5 eV too narrow.", "With spin–orbit coupling a gap in r²SCAN+U+rVV10 is usually too narrow, so it needn't be nearer the real one than the gap without.", "r²SCAN+U+rVV10 can choose the wrong magnetic order, or give one to a crystal that really has none."], "caution": "Some of these results are doubtful; see the notes after them.", "structure": {"cell": {"a": 7.246, "c": 7.181}, "sites": [["Ce", "1a", 0, 0, 0], ["Mn", "1b", 0, 0, 0.5], ["I", "6k", 0.3262, 0, 0.2616]], "relaxed_in": "r²SCAN+U+rVV10 (U = 1.7 eV on Mn)", "starting_structure": "a calculated one from the Alexandria database"}, "values": {"sites": {"Ce": {"Vzz_1e21_V_per_m2": null}, "Mn": {"Vzz_1e21_V_per_m2": -0.43, "asymmetry": 0.0, "isotope": "55Mn", "quadrupole_coupling_size_MHz": 3.4, "highest_NQR_line_MHz": 1.02}, "I": {"Vzz_1e21_V_per_m2": -18.8, "asymmetry": 0.91, "Vzz_axis": "at right angles to c", "isotope": "127I", "quadrupole_coupling_size_MHz": 313, "highest_NQR_line_MHz": 83.9}}}, "ground_state": {"method": "r²SCAN+U+rVV10", "program": "dft", "energy_above_hull_meV_per_atom": 61, "magnetic_order": "ferromagnetic", "kind_of_order_is_decided_in_this_method": false}, "notes_on_the_results": {"notes": ["In 10²¹ V/m², Vzz comes out as −4.33 (asymmetry 0.00) at Ce. That isn't given as a value, since the f shell may be partly filled, and this calculation can't be relied on for which of its orbitals are filled.", "By Löwdin's projections, I's p orbital along the axis of Vzz holds 1.85 electrons, and the two across it 1.72 each on average. These counts move charge from anions to cations, so they compare only between sites with like neighbours, and to about 0.03 electron. In our tests an imbalance of under 0.2 electron followed the gradient poorly.", "Where the asymmetry is near 1, Vzz's sign and axis say little.", "The remaining notes are on the crystal's structure and ground state.", "The crystal's relaxation began in space group C2/m with 8 atoms in the primitive cell, and ended within 0.03 Å of the higher symmetry of space group P-31m.", "Another structure of this formula, one built by analogy with a form of BaUI₆, in space group C2/c, lies 17 meV per atom below the crystal.", "The magnetic order is undecided, since the lowest states are too close to rank with confidence. The spins lie 7.2 Å or more apart and hardly couple, so they would be paramagnetic at all but the lowest temperatures.", "Its Ce comes out tetravalent, with no moment, which is doubtful in a compound without N, O, F or Cl: in our tests Ce was trivalent in all 30 such compounds that had a gap and a measured structure, though most of their formulas ask for that. So the real crystal, if it exists, may have moments on Ce, and then a narrower gap or none, whatever the method's usual error."]}, "run_times": {"this_property": ["r²SCAN+U+rVV10 single point with electric field gradients (8 atoms, 160 k-points, spin-polarised): 1.9 min on 16 vCPUs (Intel Xeon).", "r²SCAN+U+rVV10 single point (8 atoms, 160 k-points, spin-polarised): 56 s on 16 vCPUs (Intel Xeon).", "Together these used 46 vCPU-minutes."]}}